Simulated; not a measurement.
{"formula": "Li6CoO4", "space_group": "P4_2/nmc", "property": "electric field gradients and quadrupole couplings", "method": {"name": "r²SCAN+U (U = 2.3 eV on Co)", "program": "dft", "known_error": "In our tests on 74 crystals, none a known magnet or with a U, 83 quadrupole couplings lay typically 10% from the measured ones, but small ones can be far off, and in four salts with nearly degenerate d orbitals Fe's Mössbauer splittings were mostly 1.6 to 3 times too large."}, "notes": ["The gradients are for atoms at rest. Vzz is the tensor's principal value of largest size. A coupling is the size of eQVzz/h, for the isotope's tabulated quadrupole moment Q (Stone, IAEA, INDC(NDS)-0833, 2021). A site's number counts its element's sites in the structure's order.", "The gradients are those of the magnetic state, whose order, uneven filling of the orbitals or slight distortion can give a site a gradient or an asymmetry that the structure's symmetry forbids. Where it makes a site's atoms differ, the largest is given. An NQR line leaves out the hyperfine field of that order, which would split it.", "The remaining notes are on the crystal's structure and ground state.", "In our tests on oxides, the gap in r²SCAN with a U missed measured ones by 0.5 eV on average, and was about as often too wide as too narrow.", "r²SCAN+U can choose the wrong magnetic order, or give one to a crystal that really has none."], "caution": "The crystal's structure or ground state is in some doubt; see the notes after the results.", "values": {"sites": {"Li1": {"Vzz_1e21_V_per_m2": -0.029, "asymmetry": 0.76, "isotope": "7Li", "quadrupole_coupling_size_MHz": 0.028, "highest_NQR_line_MHz": 0.015}, "Li2": {"Vzz_1e21_V_per_m2": -0.179, "asymmetry": 0.71, "isotope": "7Li", "quadrupole_coupling_size_MHz": 0.173, "highest_NQR_line_MHz": 0.093}, "Co": {"Vzz_1e21_V_per_m2": 3.8, "asymmetry": 0.0, "Vzz_axis": "along c", "isotope": "59Co", "quadrupole_coupling_size_MHz": 38.6, "highest_NQR_line_MHz": 8.28}, "O": {"Vzz_1e21_V_per_m2": 2.63, "asymmetry": 0.15, "isotope": "17O", "quadrupole_coupling_size_MHz": 1.63, "highest_NQR_line_MHz": 0.486}}}, "structure": {"origin_choice": 2, "cell": {"a": 6.503, "c": 4.622}, "sites": [["Li", "4d", 0.25, 0.25, 0.2055], ["Li", "8f", 0.5318, 0.4682, 0.25], ["Co", "2a", 0.75, 0.25, 0.75], ["O", "8g", 0.25, 0.0142, 0.4666]], "relaxed_in": "r²SCAN+U (U = 2.3 eV on Co)", "starting_structure": "a calculated one from the Materials Project"}, "ground_state": {"method": "r²SCAN+U", "program": "dft", "energy_above_hull_meV_per_atom": 0, "magnetic_order": "antiferromagnetic"}, "notes_on_the_results": {"notes": ["By Löwdin's projections, Co's d orbitals hold 7.29 electrons, and dxy + dx²−y² − (dxz + dyz)/2 − dz² is +0.03, with z along the axis of Vzz. These counts move charge from anions to cations, so they compare only between sites with like neighbours, and to about 0.03 electron. A positive imbalance makes Vzz more positive, but uneven p orbitals, which aren't counted, often outweigh it.", "The remaining notes are on the crystal's structure and ground state.", "The lowest calculated mixture of competing phases rests on the fitted energy of Co, with which that metal's compounds are usually off by 0.1 eV for each of its atoms, and seldom by over 0.3. Alloys and other metal-rich compounds of Co are left out in r²SCAN+U, and one of them might lower the mixture.", "The electrons with a U may settle in several states, and this is the lowest that a search found in this cell."]}, "run_times": {"this_property": ["r²SCAN+U single point with electric field gradients (44 atoms, 96 k-points, spin-polarised): 20 s on 16 vCPUs (AMD EPYC).", "r²SCAN+U single point (44 atoms, 96 k-points, spin-polarised): 25 s on 16 vCPUs (AMD EPYC).", "Together these used 12 vCPU-minutes."]}}